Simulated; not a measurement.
{"formula": "C18H30N12NiO8S6", "space_group": "P-1", "property": "spin–orbit splittings at the band edges", "method": {"name": "r²SCAN with spin–orbit coupling", "program": "dft", "known_error": "In our tests on 11 semiconductors with no atom heavier than tellurium, r²SCAN's split-off energies were typically 5% under the measured ones (in Carrier and Wei, arXiv:cond-mat/0403409), while its gaps are usually too narrow, and its spin splittings have had only one test against measurement (Sakano et al., arXiv:1205.3005)."}, "notes": ["The bands, and so the gap, were made self-consistent with spin–orbit coupling, with no atom moved.", "The crystal has an inversion, which with time reversal keeps every level twofold, so no band's spins are split.", "Coordinates of k are in the reciprocal axes of the conventional cell."], "caution": "The crystal's structure or ground state is in some doubt; see the notes after the results.", "structure": {"cell": {"a": 7.185, "b": 9.851, "c": 11.087, "alpha": 86.13, "beta": 77.76, "gamma": 75.56}, "sites": [["Ni", "1a", 0, 0, 0], ["C", "2i", 0.0068, 0.1776, 0.4604], ["C", "2i", 0.018, 0.7467, 0.6474], ["C", "2i", 0.0813, 0.7604, 0.4259], ["C", "2i", 0.1284, 0.6086, 0.6422], ["C", "2i", 0.1904, 0.6228, 0.4202], ["C", "2i", 0.2155, 0.5433, 0.5279], ["C", "2i", 0.3193, 0.8357, 0.1147], ["C", "2i", 0.3262, 0.3978, 0.5191], ["C", "2i", 0.4361, 0.8669, 0.6917], ["O", "2i", 0.0151, 0.6142, 0.88], ["O", "2i", 0.0969, 0.387, 0.7821], ["O", "2i", 0.3314, 0.4643, 0.0626], ["O", "2i", 0.3555, 0.5002, 0.7982], ["N", "2i", 0.045, 0.8074, 0.0437], ["N", "2i", 0.2199, 0.749, 0.0876], ["N", "2i", 0.3914, 0.3396, 0.4132], ["N", "2i", 0.4485, 0.7959, 0.797], ["N", "2i", 0.4771, 0.7864, 0.162], ["N", "2i", 0.4891, 0.2034, 0.4148], ["H", "2i", 0.0503, 0.2058, 0.264], ["H", "2i", 0.0462, 0.7447, 0.9721], ["H", "2i", 0.0684, 0.207, 0.8867], ["H", "2i", 0.0602, 0.8193, 0.3417], ["H", "2i", 0.0976, 0.0715, 0.4556], ["H", "2i", 0.2099, 0.4317, 0.0818], ["H", "2i", 0.2561, 0.5726, 0.3322], ["H", "2i", 0.261, 0.6396, 0.0937], ["H", "2i", 0.3588, 0.4751, 0.9731], ["H", "2i", 0.3508, 0.3391, 0.6035], ["H", "2i", 0.4037, 0.8509, 0.8756], ["H", "2i", 0.4565, 0.145, 0.8085], ["H", "2i", 0.5219, 0.6825, 0.1843], ["H", "2i", 0.4901, 0.3085, 0.201], ["H", "2i", 0.5138, 0.8536, 0.5041], ["S", "2i", 0.1508, 0.5195, 0.785], ["S", "2i", 0.2417, 0.0119, 0.0827], ["S", "2i", 0.3248, 0.0401, 0.6851]], "relaxed_in": "r²SCAN+rVV10", "starting_structure": "a measured one from the Crystallography Open Database"}, "values": {"r²SCAN_gap_without_the_coupling_eV": 1.95, "r²SCAN_gap_with_the_coupling_eV": 1.92, "valence_top_at": "zone-boundary point k = (0.5, 0, 0)", "conduction_bottom_at": "near k = (0.04, 0.13, 0.33)", "valence_spin_splitting_meV": 0, "valence_spin_splitting_coefficient_α_eV_Å": 0, "conduction_spin_splitting_meV": 0, "conduction_spin_splitting_coefficient_α_eV_Å": 0}, "ground_state": {"method": "r²SCAN+rVV10", "program": "dft", "energy_above_hull_meV_per_atom": 197, "magnetic_order": "none"}, "notes_on_the_results": {"notes": ["Without the coupling, neither edge is a threefold level that lies clear of the other bands, so no split-off energy is given.", "The remaining notes are on the crystal's structure and ground state.", "In our tests on crystals of molecules, so narrow a gap in r²SCAN+rVV10 was typically 40 to 50% narrower than HSE06's."]}, "run_times": {"this_property": ["r²SCAN single point, 2 runs (75 atoms): 16 s (12 k-points) and 51 s (60 k-points) on 16 vCPUs (Intel Xeon).", "r²SCAN single point with band energies, 2 runs (75 atoms, 12 k-points): 37 s (bands at 34 k-points) and 89 s (bands at 102 k-points) on 16 vCPUs (Intel Xeon).", "r²SCAN+SOC single point with band energies (75 atoms, 12 k-points, with a search for the band edges over many further k-points): 47 s on 16 vCPUs (Intel Xeon).", "Together these used 64 vCPU-minutes."]}}